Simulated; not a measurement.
{"formula": "CuMgF5", "space_group": "C2/c", "property": "band gap", "method": {"name": "HSE06, without phonons or spin–orbit coupling", "program": "dft", "known_error": "In our tests on 44 magnetic insulators of 3d metals, HSE06 missed the measured gap, mostly an edge of absorption, by 0.7 eV on average, and was usually too wide."}, "notes": ["Whether the gap is direct is judged in the zone of the magnetic cell, which is twice as large as the crystal's primitive cell and folds its bands.", "Excitations within a partly filled d shell can absorb light far below this gap.", "The remaining notes are on the crystal's structure and ground state.", "r²SCAN can choose the wrong magnetic order, or give one to a crystal that really has none."], "caution": "The crystal's structure or ground state is in some doubt; see the notes after the results.", "structure": {"cell": {"a": 8.3, "b": 6.04, "c": 7.161, "beta": 115.47}, "sites": [["Cu", "4a", 0, 0, 0], ["Mg", "4e", 0, 0.4666, 0.25], ["F", "4e", 0, 0.1008, 0.25], ["F", "8f", 0.0209, 0.3053, 0.9652], ["F", "8f", 0.2448, 0.0388, 0.6322]], "relaxed_in": "r²SCAN", "starting_structure": "a calculated one from the Materials Project"}, "values": {"band_gap_eV": 3.55, "gap_type": "indirect", "least_direct_gap_eV": 3.63}, "ground_state": {"method": "r²SCAN", "program": "dft", "energy_above_hull_meV_per_atom": 57, "band_gap_eV": 1.63, "magnetic_order": "antiferromagnetic"}, "notes_on_the_results": {"notes": ["The remaining notes are on the crystal's structure and ground state.", "In its magnetic order, a distortion shifts atoms by up to 0.01 Å, which is averaged out in the structure that is given."]}, "run_times": {"this_property": ["HSE06 single point with band energies (28 atoms, 24 k-points, bands at 5 k-points, spin-polarised): 92 s on 16 vCPUs (AMD EPYC)."]}}